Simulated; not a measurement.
{"title": "Co-reactant's ligand exchange, on β-Si₃N₄(0001) with 6.0 NH₂ and 6.0 NH per nm²: first Zr(NMe₂)₄ binds at N–H and loses NMe₂ as HNMe₂; and in this step NH₃ replaces the grafted group's NMe₂ with NH₂, releasing HNMe₂, helped by one NH₃ from the gas, which passes the proton on", "sort": "co-reactant's ligand exchange", "process": "Steps of this sort occur in a co-reactant's half-cycle of atomic layer deposition. These molecules and this surface are one of many combinations that were calculated for comparison, and need not be a working process.", "equation": "N–Zr(NMe₂)₃* + NH₃ + NH₃ → N–Zr(NH₂)(NMe₂)₂* + HNMe₂ + NH₃", "notation": "A star marks what is bound to the surface. The atoms before a grafted atom count the surface's hydrogens that its ligands have taken, and it may be bonded to more. NMe₂ is dimethylamido. Energies from the gas include the helping molecule's own adsorption.", "surface": "β-Si₃N₄(0001) with 6.0 NH₂ and 6.0 NH per nm², carrying the product of N–H* + Zr(NMe₂)₄ → N–Zr(NMe₂)₃* + HNMe₂. Its Zr atom is bonded to one NH and one NH₂ of the face's own", "molecules": ["Zr(NMe₂)₄, tetrakis(dimethylamido)zirconium (TDMAZ)", "NH₃, ammonia", "HNMe₂, dimethylamine"], "series": [{"series": "on β-Si₃N₄(0001) with 6.0 NH₂ and 6.0 NH per nm²: first M(NMe₂)₄ binds at N–H and loses NMe₂ as HNMe₂; and in this step NH₃ replaces the grafted group's NMe₂ with NH₂, releasing HNMe₂, helped by one NH₃ from the gas, which passes the proton on", "what_changes": "the central atom M", "here": "Zr"}, {"series": "on β-Si₃N₄(0001) with 6.0 NH₂ and 6.0 NH per nm²: first ZrL₄ binds at N–H and loses L as HL; and in this step NH₃ replaces the grafted group's L with NH₂, releasing HL, helped by one NH₃ from the gas, which passes the proton on", "what_changes": "the ligand L", "here": "NMe₂"}, {"series": "on β-Si₃N₄(0001) with 6.0 NH₂ and 6.0 NH per nm²: first a precursor of Zr binds at N–H and loses NMe₂ as HNMe₂; and in this step NH₃ replaces the grafted group's NMe₂ with NH₂, releasing HNMe₂, helped by one NH₃ from the gas, which passes the proton on", "what_changes": "the rest of the precursor", "here": "Zr(NMe₂)₄"}, {"series": "on β-Si₃N₄(0001) with 6.0 NH₂ and 6.0 NH per nm²: first Zr(NMe₂)₄ binds at N–H and loses NMe₂ as HNMe₂; and in this step NH₃ replaces the grafted group's NMe₂ with NH₂, releasing HNMe₂, with or without a helper, whose own adsorption counts in energies from the gas", "what_changes": "the helping molecule", "here": "one NH₃ from the gas, which passes the proton on"}], "method": {"slab": "The slab was cut from the bulk crystal, with five atomic planes. Its lowest layers are held at the bulk's places, and their cut bonds are capped with H. Its top was annealed with the learned potential PET-MAD-S 1.6, and r²SCAN+rVV10 then chose among several forms. The cell has r²SCAN+rVV10's own lattice constants. The crystal's own narrow channels run straight through the slab, to its held back. For this record DFT relaxed all but the 60 held atoms of the slab's 186 (ZrSi₄₅C₆H₆₂N₇₂), in a periodic cell of 13.16 by 13.16 Å at 120° (1.50 nm²) that is 27.5 Å high. Any DFT that went into making the slab beforehand, as for its lattice constants, was done in our DFT code, another plane-wave PAW code.", "dft": "Plane-wave PAW DFT in VASP 6.6.1, with a cutoff of 500 eV, the Γ point alone, Gaussian smearing of 0.01 eV and a dipole correction. Each gas is one molecule in a box, at the same cutoff. The PAW datasets are VASP's C_GW_new, H_GW, N_GW_new, Si and Zr_sv_GW, whose projectors are applied in real space on slabs. Structures were converged on r²SCAN+rVV10's own forces, to 0.03 eV/Å unless a doubt says otherwise, by our optimiser, in which a learned potential only chooses the next point. Each energy is then a single point from a fresh start, with its total moment held at a whole number. Where a closed shell on a slab had orbitals that polarise easily, or a narrow gap, a start with opposed moments was tried too, and a triplet if that won, if the gap was narrow or, in r²SCAN+rVV10, if one atom had filled and empty levels close together. A molecule with a small gap was tried at other total moments. Other methods began from r²SCAN+rVV10's moments, and on a slab kept an open shell's total. The lowest state is given, and that search can miss a lower one. The values in HSE06-D3(BJ), rev-vdW-DF2 and RPBE are such single points on r²SCAN+rVV10's structures, and not those methods' own minima or saddles. RPBE has no dispersion term, so can put a state that dispersion binds, as it does a large adsorbed molecule, far too high. Short launches in RPBE start each run, seed its spins, and print the charges of r²SCAN+rVV10's orbitals, which they then hold still. Their energies and forces, of which VASP can warn, aren't used.", "search": "Paths were searched with the potential PET-MAD (PET-MAD-S 1.6, learned from r²SCAN without spin), with D3(BJ) added. From 3 choices of reacting atoms it relaxed 253 poses with the bonds half made, tried to climb from 34 of them to saddles, and drove the bonds from 20 other starts, and found 49 paths, repeats included. A second learned potential made 155 further searches for saddles and relaxed 200 poses of the adsorbed gas. The path that is given began as the second potential's proposal. 8 of the lowest paths were then tried in DFT. The record gives one that runs downhill from the gas if there is one, and otherwise the lowest, preferring those without side reactions. Each saddle has a negative curvature in DFT, and was followed down on both sides. A lower path, or another reaction altogether, may exist. Any barrier between the gas and the path's start wasn't searched for in DFT.", "clusters": "A value “on a cluster” is the slab's in HSE06-D3(BJ), plus the named method's less HSE06-D3(BJ)'s on C2H23N7SiZr, which is cut from each structure around the reacting atoms, with H on its 8 cut bonds. A gas is its own cluster. Those runs are PySCF's, all-electron and scalar-relativistic (X2C), with density fitting and no counterpoise correction. The functionals are in x2c-TZVPPall with added diffuse functions, and the VV10 and rVV10 terms are evaluated on densities that were converged without them. Whatever the cluster leaves out, such as most of a molecule's binding by dispersion, stays the hybrid's. As a test of the cut, the change from r²SCAN+rVV10 to HSE06-D3(BJ) in the barrier differs by 0.05 eV between cluster and slab, or 5% of that value. In six other cases, ωB97M-V's values on a cluster lay a mean 0.07 eV (6%) from its values on the whole slab in our DFT code, mostly binding more, and 0.19 eV (25%) for one adsorption.", "zero_point_terms": "They are harmonic, from the vibrations of 16 atoms at and around the reacting bonds, with all the others held. Each is for r²SCAN+rVV10's own states, and needn't suit a method whose value is between others. None is given for a value whose free molecule isn't wholly among those atoms. DFT's are from central differences of 0.03 Å, which soften the turning of an X–H, so that a free H₂'s or HF's reads up to about 200i cm⁻¹. "}, "known_errors": ["This sort of step missed our check against measurements. Against 4 measured apparent activation energies, of silanes with silica's OH and of water with Al–CH₃, with zero-point terms added, r²SCAN+rVV10 was off by 0.27 eV on average (31% of their mean size), and too low in 2. On the same structures the error was 0.26 eV (30%) in HSE06-D3(BJ), 0.28 eV (33%) in rev-vdW-DF2, 0.48 eV (56%) in RPBE. Of 5 differences over 0.3 eV between those cases, r²SCAN+rVV10 had the right sign in 3, and was off by 0.45 eV (55%) on average. One reference was measured in supercritical CO₂, and one is our slope through two measured rates. No barrier of a metal precursor, or on a nitride, was checked. As a rough test of energies, one molecule's ligand exchanges in r²SCAN+rVV10 released this share of a whole cycle's measured heat, which includes the film's condensation: 72% for Al₂O₃. These checks, and any counts of repeated searches, are from calculations in our DFT code, another code. On our DFT code's structures for 81 cases, VASP's barriers and energies differed from that code's by a mean 0.016 eV in r²SCAN+rVV10 (1.4% of their mean size), by 0.009 eV or less in HSE06-D3(BJ) and RPBE (under 1%), and by 0.031 eV in rev-vdW-DF2 (3%). In the 38 quickest of 64 cases that were repeated whole, r²SCAN+rVV10's values differed by a median 0.013 eV (1%). But three of those searches ended with another path or site, and had values up to fourfold, or 1.5 eV, apart.", "In 97 random steps of this kind, searched with one potential, a second search with twice the tries found a path more than 0.1 eV lower, or one with no barrier, in 16, where barriers averaged 0.9 eV. Three slower ones hadn't ended, and neither search can find a mechanism that wasn't among its routes.", "In our DFT code, a finer k-mesh moved barriers and reaction energies by under 0.01 eV on average (under 1%), and by 0.17 eV at most.", "Energies are electronic ones, extrapolated to no smearing, with no zero-point, thermal or entropy terms and no spin–orbit coupling. They hold for this slab and coverage, and the slab's size wasn't varied for this case."], "reacting_bonds": {"site_and_mechanism": "at the grafted Zr, with NH₃ passing the proton on", "bonds_to_form": ["H188–N191", "H192–N161", "Zr159–N187"], "bonds_to_break": ["N191–H192", "N187–H188"], "bonds_free_to_break_or_stay": ["Zr159–N161"]}, "outcome": "One saddle was found on the path. The path's largest rise is from the adsorbed complex to the products apart.", "values": [{"quantity": "barrier", "definition": "The energy of the saddle less that of the adsorbed complex. The path itself starts 0.21 eV above the latter, and no barrier between those two was calculated.", "eV": {"r²SCAN+rVV10": 0.92, "HSE06-D3(BJ)": 1.02, "rev-vdW-DF2": 0.88, "RPBE": 1.1, "ωB97M-V on a cluster": 1.16}, "agreement": "The slab's 3 methods with dispersion span 0.14 eV, or 15% of r²SCAN+rVV10's value.", "zero_point_term_to_add_eV": {"r²SCAN+rVV10": -0.16}}, {"quantity": "saddle's energy from the gas", "definition": "The energy of the saddle less that of the reactants apart. It's negative where the saddle lies below the gas's level.", "eV": {"r²SCAN+rVV10": -0.06, "HSE06-D3(BJ)": 0.06, "rev-vdW-DF2": 0.02, "RPBE": 0.81, "ωB97M-V on a cluster": 0.22}, "agreement": "The slab's 3 methods with dispersion disagree on the sign, and span 0.12 eV. RPBE, without dispersion, has the opposite sign to r²SCAN+rVV10. ωB97M-V on a cluster has the opposite sign to r²SCAN+rVV10.", "zero_point_term_to_add_eV": {"r²SCAN+rVV10": 0.03}}, {"quantity": "reverse barrier", "definition": "The energy of the saddle less that of the path's end.", "eV": {"r²SCAN+rVV10": 0.7, "HSE06-D3(BJ)": 0.73, "rev-vdW-DF2": 0.63, "RPBE": 0.73, "ωB97M-V on a cluster": 0.91}, "agreement": "The slab's 3 methods with dispersion span 0.10 eV, or 14% of r²SCAN+rVV10's value.", "zero_point_term_to_add_eV": {"r²SCAN+rVV10": -0.14}}, {"quantity": "largest rise", "definition": "Each method's own largest rise from one state to a later one, between the reactants and the products, among the states that it calculated. In r²SCAN+rVV10 it's from the adsorbed complex to the products apart.", "eV": {"r²SCAN+rVV10": 1.25, "HSE06-D3(BJ)": 1.12, "rev-vdW-DF2": 1.06, "RPBE": 1.1, "ωB97M-V on a cluster": 1.16}, "agreement": "The slab's 3 methods with dispersion span 0.19 eV, or 15% of r²SCAN+rVV10's value."}, {"quantity": "adsorption energy", "definition": "The energy of the adsorbed complex less that of the reactants apart. It's negative where the gas binds. The value includes a change of the surface's own, in which N133–Zr159 parted. Only places near the reacting sites were searched.", "eV": {"r²SCAN+rVV10": -0.97, "HSE06-D3(BJ)": -0.96, "rev-vdW-DF2": -0.86, "RPBE": -0.29, "ωB97M-V on a cluster": -0.94}, "agreement": "The slab's 3 methods with dispersion agree on the sign, and span 0.11 eV, or 11% of r²SCAN+rVV10's value. RPBE, without dispersion, has the same sign as r²SCAN+rVV10.", "zero_point_term_to_add_eV": {"r²SCAN+rVV10": 0.18}}, {"quantity": "reaction energy", "definition": "The energy of the products apart less that of the reactants apart. It's negative where the step releases energy. The surface after was relaxed from this path's end, and may not be in its lowest form.", "eV": {"r²SCAN+rVV10": 0.27, "HSE06-D3(BJ)": 0.16, "rev-vdW-DF2": 0.21, "RPBE": -0.49, "ωB97M-V on a cluster": 0.2}, "agreement": "The slab's 3 methods with dispersion agree on the sign, and span 0.11 eV, or 41% of r²SCAN+rVV10's value. RPBE, without dispersion, has the opposite sign to r²SCAN+rVV10."}, {"quantity": "reaction energy to the lowest product found", "definition": "The same equation's energy, to the lowest product of a separate search over sites and conformers, which a learned potential proposed and DFT relaxed. No path to that product was calculated. This case's series take this value. Its route or site, before it relaxed: at the grafted Zr, with NH₃ passing the proton on. In it Zr159 is bonded to N161, N179, N187, N151 and N133; N187 is bonded to H189, H190 and Zr159. It's the lower of the two in r²SCAN+rVV10, but in RPBE the product of the plain reaction energy lies lower.", "eV": {"r²SCAN+rVV10": -0.02, "HSE06-D3(BJ)": -0.03, "rev-vdW-DF2": -0.02, "RPBE": -0.39}, "agreement": "The slab's 3 methods with dispersion agree on the sign, and span 0.01 eV."}, {"quantity": "reaction energy before anything leaves", "definition": "The energy of the path's end less that of the reactants apart.", "eV": {"r²SCAN+rVV10": -0.75, "HSE06-D3(BJ)": -0.66, "rev-vdW-DF2": -0.61, "RPBE": 0.08, "ωB97M-V on a cluster": -0.68}, "agreement": "The slab's 3 methods with dispersion agree on the sign, and span 0.14 eV, or 19% of r²SCAN+rVV10's value. RPBE, without dispersion, has the opposite sign to r²SCAN+rVV10.", "zero_point_term_to_add_eV": {"r²SCAN+rVV10": 0.16}}, {"quantity": "desorption energy of what leaves", "definition": "The energy of the products apart less that of the path's end. It includes the surface's relaxation afterwards, and no barrier to it was searched for.", "eV": {"r²SCAN+rVV10": 1.03, "HSE06-D3(BJ)": 0.82, "rev-vdW-DF2": 0.82, "RPBE": -0.57, "ωB97M-V on a cluster": 0.88}, "agreement": "The slab's 3 methods with dispersion agree on the sign, and span 0.21 eV, or 20% of r²SCAN+rVV10's value. RPBE, without dispersion, has the opposite sign to r²SCAN+rVV10."}], "rate_constants": {"about": "log₁₀ of rates in s⁻¹ over one saddle at one site, by harmonic transition-state theory. Each takes its method's energies, and r²SCAN+rVV10's quantum vibrations of the atoms that the zero-point terms cover, with those under 50 cm⁻¹ raised to that. The spread is that of the methods with dispersion. It isn't the whole error, since tunnelling, other paths, anharmonic motion and the other atoms' entropy are left out. None is given where a barrier is too low for the theory, or from a molecule that the method binds by under 3kT. They haven't been checked against measurements, and aren't rates of growth or etching.", "tables": [{"of": "From the adsorbed complex over the saddle. The molecule can desorb instead, so this doesn't rank gases by how readily they react. The products lie above this saddle, so the whole step can be far slower.", "rates": [{"celsius": 100, "log10_per_second": {"r²SCAN+rVV10": 1.3, "HSE06-D3(BJ)": -0.2, "rev-vdW-DF2": 1.8, "RPBE": -1.1, "ωB97M-V on a cluster": -2.0}, "spread_in_decades": 3.8}, {"celsius": 200, "log10_per_second": {"r²SCAN+rVV10": 3.4, "HSE06-D3(BJ)": 2.2, "rev-vdW-DF2": 3.8, "RPBE": null, "ωB97M-V on a cluster": 0.8}, "spread_in_decades": 3.0}, {"celsius": 300, "log10_per_second": {"r²SCAN+rVV10": 4.7, "HSE06-D3(BJ)": 3.8, "rev-vdW-DF2": 5.1, "RPBE": null, "ωB97M-V on a cluster": 2.6}, "spread_in_decades": 2.5}, {"celsius": 400, "log10_per_second": {"r²SCAN+rVV10": 5.7, "HSE06-D3(BJ)": 4.9, "rev-vdW-DF2": 6.0, "RPBE": null, "ωB97M-V on a cluster": 3.9}, "spread_in_decades": 2.1}]}, {"of": "Backwards from the path's end over the saddle. The molecule can desorb instead, so this doesn't rank gases by how readily they react.", "rates": [{"celsius": 100, "log10_per_second": {"r²SCAN+rVV10": 4.4, "HSE06-D3(BJ)": 4.0, "rev-vdW-DF2": 5.2, "RPBE": null, "ωB97M-V on a cluster": 1.5}, "spread_in_decades": 3.7}, {"celsius": 200, "log10_per_second": {"r²SCAN+rVV10": 5.9, "HSE06-D3(BJ)": 5.6, "rev-vdW-DF2": 6.6, "RPBE": null, "ωB97M-V on a cluster": 3.7}, "spread_in_decades": 2.9}, {"celsius": 300, "log10_per_second": {"r²SCAN+rVV10": 6.9, "HSE06-D3(BJ)": 6.6, "rev-vdW-DF2": 7.5, "RPBE": null, "ωB97M-V on a cluster": 5.0}, "spread_in_decades": 2.5}, {"celsius": 400, "log10_per_second": {"r²SCAN+rVV10": 7.6, "HSE06-D3(BJ)": 7.4, "rev-vdW-DF2": 8.1, "RPBE": null, "ωB97M-V on a cluster": 6.0}, "spread_in_decades": 2.1}]}]}, "notes": ["HSE06-D3(BJ)'s exact exchange is on VASP's coarser grid (PRECFOCK = Fast). "], "states": {"about": "All of these are r²SCAN+rVV10's, unless a key names another method. An atom's number is its place in the cell, and a bonded neighbour is any atom within about 1.3 times the sum of the covalent radii, which at a saddle can be a mere contact. Energies count from the surface before the step, with any arriving gas far away. An imaginary wavenumber is from DFT's curvature along a direction that the optimiser's model gave, so its size is roughly a lower limit. Stiff vibrations are the harmonic ones above 1300 cm⁻¹, of the atoms around the reacting bonds alone. A slab's gap and edges are those of the whole thin slab at its k-points, surface states and underside included, so they aren't the material's own. Where a molecule has no bound empty level, its LUMO is a state of its box. The dipole is the whole cell's, and is positive where its positive end is on top. Bader's charges are from VASP's smooth valence density, in basins that critic2 found, and in tests lay up to 0.23 e from those of our DFT code (about 6% of Si's, and 10% of H's). ", "in_order": [{"state": "the surface before the step", "is": "a minimum", "lengths_Å": {"Zr159–N161": 2.08}, "bonded_neighbours_Å": {"Zr159": "N179 2.08, N161 2.08, N151 2.14, N170 2.14, N133 2.64", "N161": "C162 1.44, C160 1.45, Zr159 2.08"}, "bader_charges_e": {"Zr159": 2.41, "N161": -1.26}, "gap_eV": {"r²SCAN+rVV10": 3.29, "HSE06-D3(BJ)": 3.81}, "band_edges_from_the_vacuum_eV": {"r²SCAN+rVV10": {"highest_filled": -4.28, "lowest_empty": -1.0}, "HSE06-D3(BJ)": {"highest_filled": -4.87, "lowest_empty": -1.07}}, "dipole_e_Å": 0.24}, {"state": "the first arriving gas", "is": "a molecule of NH₃", "lengths_Å": {"N187–H188": 1.01}, "stiff_vibrations_per_cm": [1663, 1665, 3449, 3570, 3574], "bonded_neighbours_Å": {"N187": "H189 1.01, H188 1.01, H190 1.01", "H188": "N187 1.01"}, "bader_charges_e": {"N187": -1.23, "H188": 0.41}, "homo_lumo_gap_eV": {"r²SCAN+rVV10": 6.21, "HSE06-D3(BJ)": 6.75}}, {"state": "the second arriving gas", "is": "a molecule of NH₃", "lengths_Å": {"N191–H192": 1.01}, "stiff_vibrations_per_cm": [1663, 1665, 3449, 3570, 3574], "bonded_neighbours_Å": {"N191": "H193 1.01, H192 1.01, H194 1.01", "H192": "N191 1.01"}, "bader_charges_e": {"N191": -1.23, "H192": 0.41}, "homo_lumo_gap_eV": {"r²SCAN+rVV10": 6.21, "HSE06-D3(BJ)": 6.75}}, {"state": "the adsorbed complex", "is": "a minimum off the path, the lowest that was found with the gas whole, which may lie at another site", "energy_eV": -0.97, "lengths_Å": {"H188–N191": 2.16, "N191–H192": 1.02, "N187–H188": 1.03, "N187–Zr159": 2.44, "H190–N143": 2.01}, "bonded_neighbours_Å": {"N143": "H147 1.01, H149 1.02, Si89 1.73", "Zr159": "N151 2.09, N170 2.09, N161 2.10, N179 2.13, N187 2.44", "N187": "H189 1.02, H190 1.03, H188 1.03, Zr159 2.44", "H188": "N187 1.03", "H190": "N187 1.03", "N191": "H194 1.02, H192 1.02, H193 1.03", "H192": "N191 1.02"}, "bader_charges_e": {"N143": -1.65, "Zr159": 2.43, "N187": -1.37, "H188": 0.46, "H190": 0.45, "N191": -1.29, "H192": 0.42, "sum over the atoms from the gas": 0.0}, "gap_eV": {"r²SCAN+rVV10": 3.22, "HSE06-D3(BJ)": 3.76}, "dipole_e_Å": 0.34, "other_bonds_since_the_reactants": "N133–Zr159 parted"}, {"state": "the path's start", "is": "a minimum", "energy_eV": -0.76, "lengths_Å": {"H188–N191": 2.17, "H192–N161": 2.26, "Zr159–N187": 2.43, "N191–H192": 1.02, "N187–H188": 1.02, "Zr159–N161": 2.15}, "other_bonds_since_the_reactants": "N133–Zr159 parted"}, {"state": "the saddle", "is": "a saddle", "energy_eV": -0.06, "lengths_Å": {"H188–N191": 1.49, "H192–N161": 1.14, "Zr159–N187": 2.32, "N191–H192": 1.54, "N187–H188": 1.16, "Zr159–N161": 2.32}, "angles_deg": {"H192–N191–H188": 75, "N187–H188–N191": 167, "N191–H192–N161": 163, "Zr159–N161–H192": 110, "H188–N187–Zr159": 113, "N161–Zr159–N187": 74}, "imaginary_wavenumber_per_cm": 375, "bonded_neighbours_Å": {"Zr159": "N151 2.06, N179 2.07, N170 2.13, N187 2.32, N161 2.32", "N161": "H192 1.14, C162 1.46, C160 1.47, Zr159 2.32", "N187": "H189 1.02, H190 1.02, H188 1.16, Zr159 2.32", "H188": "N187 1.16", "N191": "H194 1.02, H193 1.02", "H192": "N161 1.14"}, "bader_charges_e": {"Zr159": 2.42, "N161": -1.24, "N187": -1.38, "H188": 0.53, "N191": -1.36, "H192": 0.52}, "gap_eV": {"r²SCAN+rVV10": 3.49, "HSE06-D3(BJ)": 3.98}, "dipole_e_Å": 0.82, "other_bonds_since_the_reactants": "N133–Zr159 parted"}, {"state": "the path's end", "is": "a minimum", "energy_eV": -0.75, "lengths_Å": {"H188–N191": 1.03, "H192–N161": 1.03, "Zr159–N187": 2.15, "N191–H192": 2.2, "N187–H188": 2.2, "Zr159–N161": 2.44}, "bonded_neighbours_Å": {"Zr159": "N179 2.08, N151 2.09, N170 2.14, N187 2.15, N161 2.44", "N161": "H192 1.03, C162 1.46, C160 1.47, Zr159 2.44", "N187": "H189 1.02, H190 1.02, Zr159 2.15", "H188": "N191 1.03", "N191": "H193 1.01, H194 1.02, H188 1.03", "H192": "N161 1.03"}, "bader_charges_e": {"Zr159": 2.42, "N161": -1.23, "N187": -1.4, "H188": 0.46, "N191": -1.29, "H192": 0.48}, "gap_eV": {"r²SCAN+rVV10": 3.45, "HSE06-D3(BJ)": 3.93}, "dipole_e_Å": 0.83, "other_bonds_since_the_reactants": "N133–Zr159 parted"}, {"state": "the surface after the step", "is": "a minimum", "lengths_Å": {"Zr159–N187": 2.07}, "stiff_vibrations_per_cm": [1520, 3469, 3565], "bonded_neighbours_Å": {"Zr159": "N151 2.05, N179 2.05, N187 2.07, N170 2.08", "N187": "H189 1.01, H190 1.02, Zr159 2.07"}, "bader_charges_e": {"Zr159": 2.38, "N187": -1.45}, "gap_eV": {"r²SCAN+rVV10": 3.59, "HSE06-D3(BJ)": 4.06}, "band_edges_from_the_vacuum_eV": {"r²SCAN+rVV10": {"highest_filled": -4.31, "lowest_empty": -0.72}, "HSE06-D3(BJ)": {"highest_filled": -4.91, "lowest_empty": -0.84}}, "dipole_e_Å": 0.7, "other_bonds_since_the_reactants": "N133–Zr159 parted"}, {"state": "the first leaving gas", "is": "a molecule of C₂H₇N", "lengths_Å": {"H192–N161": 1.01}, "stiff_vibrations_per_cm": [1473, 3490], "bonded_neighbours_Å": {"N161": "H192 1.01, C160 1.45, C162 1.45", "H192": "N161 1.01"}, "bader_charges_e": {"N161": -1.14, "H192": 0.39}, "homo_lumo_gap_eV": {"r²SCAN+rVV10": 5.13, "HSE06-D3(BJ)": 5.61}}, {"state": "the second leaving gas", "is": "a molecule of NH₃", "lengths_Å": {"H188–N191": 1.01}, "stiff_vibrations_per_cm": [1661, 1666, 3449, 3572, 3573], "bonded_neighbours_Å": {"H188": "N191 1.01", "N191": "H194 1.01, H193 1.01, H188 1.01"}, "bader_charges_e": {"H188": 0.4, "N191": -1.23}, "homo_lumo_gap_eV": {"r²SCAN+rVV10": 6.21, "HSE06-D3(BJ)": 6.75}}]}, "structures": {"about": "Positions in Å of the reacting groups and the atoms that hold them, with the vacuum along +z. The slab is periodic in its plane, so two bonded atoms may be printed a cell apart. The minima and saddles are r²SCAN+rVV10's.", "the path's start": "N151 0.26 5.30 14.53; Zr159 0.67 5.37 16.56; C160 -0.56 7.38 18.76; N161 -0.68 6.80 17.43; C162 -2.06 6.42 17.19; H163 -1.20 8.28 18.88; H164 -0.87 6.68 19.55; H165 0.47 7.69 18.97; H166 -2.44 5.71 17.95; H167 -2.17 5.94 16.21; H168 -2.73 7.30 17.20; N170 2.56 4.50 17.15; N179 -0.43 3.82 17.41; N187 2.04 7.35 16.91; H188 1.46 8.19 16.89; H189 2.51 7.33 17.81; H190 2.77 7.48 16.21; N191 0.04 9.82 16.74; H192 -0.48 8.94 16.73; H193 -0.17 10.27 17.63; H194 -0.35 10.42 16.02", "the saddle": "N151 0.26 5.28 14.54; Zr159 0.67 5.35 16.55; C160 -0.85 6.91 18.88; N161 -0.91 6.81 17.42; C162 -2.27 6.45 17.01; H163 -1.53 7.68 19.25; H164 -1.12 5.96 19.35; H165 0.17 7.18 19.19; H166 -2.59 5.53 17.51; H167 -2.32 6.29 15.93; H168 -2.99 7.25 17.27; N170 2.54 4.50 17.14; N179 -0.41 3.84 17.47; N187 1.81 7.33 16.97; H188 1.12 8.26 16.91; H189 2.25 7.36 17.89; H190 2.57 7.48 16.31; N191 0.00 9.25 16.95; H192 -0.68 7.87 17.09; H193 -0.04 9.82 17.78; H194 -0.27 9.86 16.18", "the path's end": "N151 0.28 5.27 14.54; Zr159 0.76 5.38 16.57; C160 -1.13 7.13 18.58; N161 -1.15 6.78 17.15; C162 -2.45 6.21 16.79; H163 -1.95 7.81 18.84; H164 -1.22 6.22 19.17; H165 -0.18 7.62 18.82; H166 -2.63 5.32 17.38; H167 -2.46 5.93 15.73; H168 -3.27 6.93 16.97; N170 2.61 4.45 17.10; N179 -0.31 3.93 17.62; N187 1.67 7.25 17.09; H188 0.53 9.12 16.86; H189 2.00 7.41 18.04; H190 2.47 7.48 16.50; N191 -0.29 9.74 16.78; H192 -1.01 7.67 16.65; H193 -0.36 10.27 17.64; H194 -0.14 10.40 16.03"}, "run_times": ["search for the lowest product with the learned potential PET-MAD and D3(BJ), 2 runs (194 to 196 atoms): 588 to 1,387 s each on 16 vCPUs (AMD EPYC, Intel Xeon).", "first guesses at the step's saddles with the learned potential PET-MAD and D3(BJ), 2 runs (194 to 196 atoms): 853 to 1,147 s each on 16 vCPUs (AMD EPYC).", "relaxations with a learned potential, and not DFT, 3 runs (180 to 194 atoms): 33 to 77 s each on one shared H100.", "checks of the proposed structures with the learned potential PET-MAD and D3(BJ), 3 runs (194 to 196 atoms): 110 to 729 s each on 8 vCPUs (AMD EPYC, Intel Xeon).", "search for the step's paths with the learned potential PET-MAD and D3(BJ) (194 atoms): 15,310 s on 16 vCPUs (AMD EPYC).", "searches for saddles and their ends with a learned potential, and not DFT, 3 runs (194 atoms): 37 to 372 s each on one shared H100.", "single points of a molecule or a capped cluster in HSE06-D3(BJ), ωB97M-V, r²SCAN+rVV10, in a triple-zeta basis, in PySCF, 5 runs (4 to 26 atoms): 7 to 296 s each on 8 vCPUs (AMD EPYC, Intel Xeon).", "single points of a molecule or a capped cluster in HSE06-D3(BJ), ωB97M-V, r²SCAN+rVV10, in a triple-zeta basis, in PySCF, 3 runs (34 atoms): 331 to 565 s each on 16 vCPUs (AMD EPYC)."]}